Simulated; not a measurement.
{"formula": "BaMnO3", "space_group": "R-3m", "property": "refractive index and optical absorption", "method": {"name": "r²SCAN+U by independent particles, moved to HSE06's gap, without excitons, local fields, phonons or spin–orbit coupling", "program": "dft", "known_error": "We have no test on magnets, and in our tests on 54 other crystals with direct gaps over 1.2 eV, it missed the refractive index measured below the gap by 3% on average."}, "notes": ["In a magnet one shift for all transitions is crude, and those within an ion's own shell, which colour many such crystals, are missing.", "The onsets share the error of HSE06's gap. In our tests on 44 magnetic insulators of 3d metals, HSE06 missed the measured gap, mostly an edge of absorption, by 0.7 eV on average, and was usually too wide.", "The remaining notes are on the crystal's structure and ground state.", "In our tests on oxides, the gap in r²SCAN with a U missed measured ones by 0.5 eV on average, and was about as often too wide as too narrow.", "r²SCAN+U can choose the wrong magnetic order, or give one to a crystal that really has none."], "structure": {"cell": {"a": 5.673, "c": 20.963}, "sites": [["Ba", "3a", 0, 0, 0], ["Ba", "6c", 0, 0, 0.2193], ["Mn", "3b", 0, 0, 0.5], ["Mn", "6c", 0, 0, 0.3813], ["O", "9e", 0.5, 0, 0], ["O", "18h", 0.1469, 0.8531, 0.5585]], "relaxed_in": "r²SCAN+U (U = 1.7 eV on Mn)", "starting_structure": "a calculated one from the Materials Project"}, "values": {"refractive_index_at_long_wavelengths": 2.28, "electronic_permittivity": 5.18, "refractive_index_at_589_nm": 2.39, "refractive_index_at_589_nm_by_polarisation": {"across c": 2.33, "along c": 2.5}, "birefringence_at_long_wavelengths": 0.147, "birefringence_at_589_nm": 0.176, "abbe_number": 15, "onset_of_direct_absorption_at_1_per_μm_eV": 3.72, "onset_above_band_gap_eV": 0.16, "onset_of_direct_absorption_at_10_per_μm_eV": 3.79, "direct_absorption_at_589_nm_per_μm": 0, "efficiency_of_an_ideal_solar_cell_0.5_μm_thick_by_direct_absorption_percent": 0.5}, "ground_state": {"method": "r²SCAN+U", "program": "dft", "energy_above_hull_meV_per_atom": 0, "magnetic_order": "antiferromagnetic"}, "notes_on_the_results": {"notes": ["Every transition is moved up by 1.16 eV, which makes the least direct gap 3.56 eV, as in HSE06. That is also its band gap.", "The transition across r²SCAN+U's least direct gap is forbidden or nearly so: its Kane energy 2|p|²/m is under 0.01 eV. The first transition at that point whose mean Kane energy is 1 eV or more lies 0.27 eV higher.", "The polarisations' onsets lie close together: their spread, from where one reaches 1 per μm to where all do, is 0.03 eV.", "Up to 11 eV, the mean ε₂, smoothed, has 6 peaks, of which the lowest in energy and the most prominent are 5.3 at 4.5 eV, 7.2 at 5.6 eV, 5.7 at 7.0 eV and 3.3 at 8.0 eV."]}, "run_times": {"this_property": ["HSE06 single point with band energies (30 atoms, 25 k-points, bands at 1 k-point, spin-polarised): 63 s on 16 vCPUs (Intel Xeon).", "r²SCAN+U single point with independent-particle optics, 2 runs (30 atoms, 98 k-points, spin-polarised): 45 s (1 k-point for the optics, 102 empty bands) and 14 min (146 empty bands) on 16 vCPUs (AMD EPYC).", "Together these used 4.2 vCPU-hours."]}}